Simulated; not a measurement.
{"formula": "K3Ba2AmO6", "space_group": "C2/m", "property": "refractive index and optical absorption", "method": {"name": "r²SCAN by independent particles, moved to HSE06's gap, without excitons, local fields, phonons or spin–orbit coupling", "program": "dft", "known_error": "We have no test on magnets, and in our tests on 54 other crystals with direct gaps over 1.2 eV, it missed the refractive index measured below the gap by 3% on average."}, "notes": ["Spin–orbit coupling, which is left out, splits a partly filled f shell, and may change the gap and this spectrum markedly.", "The onsets share the error of HSE06's gap. We have no test on such magnets, and in our tests on four magnetic dioxides of actinides HSE06 missed the measured gap by 0.3 eV on average.", "Coordinates of k are in the reciprocal axes of the conventional cell.", "The remaining notes are on the crystal's structure and ground state.", "Nearly all the compounds of Am from which the hull is built are copies of like elements' compounds, so a missing competing phase is likelier than usual.", "A partly filled 5f shell has several states in r²SCAN, and a calculation can end in one that is up to 0.1 eV per atom above the lowest, with another gap and another ranking of the magnetic orders. In our tests against measurement, r²SCAN bound trivalent americium too weakly, by about 0.8 eV for each Am atom, and tetravalent by 0.4. So it can make americium divalent where it really isn't.", "r²SCAN puts the filled 5f levels of americium too high and the empty ones too low, so the real gap may be much wider than r²SCAN's, as it was by 1.5 to 2 eV in our tests of three dioxides.", "With spin–orbit coupling a gap in r²SCAN is usually too narrow, so it needn't be nearer the real one than the gap without.", "r²SCAN can choose the wrong magnetic order, or give one to a crystal that really has none."], "caution": "Some of these results are doubtful; see the notes after them.", "structure": {"cell": {"a": 6.543, "b": 11.375, "c": 6.544, "beta": 109.7}, "sites": [["K", "2a", 0, 0, 0], ["K", "4g", 0, 0.3426, 0], ["Ba", "4h", 0, 0.1674, 0.5], ["Am", "2d", 0, 0.5, 0.5], ["O", "4i", 0.2881, 0, 0.6928], ["O", "8j", 0.2033, 0.3626, 0.6987]], "relaxed_in": "r²SCAN", "starting_structure": "a guess, made by putting other elements into another crystal's structure, with its cell estimated from like compounds, by learned potentials and a fit to DFT's volumes"}, "values": {"refractive_index_at_long_wavelengths": 1.87, "electronic_permittivity": 3.5, "refractive_index_at_589_nm": 1.92, "refractive_index_at_589_nm_by_polarisation": {"nearly perpendicular to the ab plane": 1.87, "at 4° from a": 1.95, "along b": 1.95}, "birefringence_at_long_wavelengths": 0.071, "birefringence_at_589_nm": 0.086, "abbe_number": null, "onset_of_direct_absorption_at_1_per_μm_eV": 2.77, "onset_above_band_gap_eV": 0.07, "onset_of_direct_absorption_at_10_per_μm_eV": 4.22, "direct_absorption_at_589_nm_per_μm": 0, "efficiency_of_an_ideal_solar_cell_0.5_μm_thick_by_direct_absorption_percent": 5.4}, "ground_state": {"method": "r²SCAN", "program": "dft", "energy_above_hull_meV_per_atom": 0, "magnetic_order": "ferromagnetic", "kind_of_order_is_decided_in_this_method": false}, "notes_on_the_results": {"notes": ["Every transition is moved up by 1.41 eV, which makes the least direct gap 2.74 eV, as in HSE06. The band gap in HSE06 is 2.71 eV, and without phonons nothing is absorbed between the two.", "The transition across r²SCAN's least direct gap, at the zone-boundary point k = (0, 1, 0), is forbidden or nearly so: its Kane energy 2|p|²/m is under 0.01 eV. The first transition at that point whose mean Kane energy is 1 eV or more lies 2.58 eV higher.", "Some polarisation reaches 1 per μm at 2.76 eV, and at 2.97 eV all of them do, a spread of 0.21 eV. The first polarisation lies along b and the last at 8° from c, 90° apart.", "Up to 10 eV, the mean ε₂, smoothed by 0.1 eV, has peaks of 0.30 at 3.0 eV, 0.81 at 4.2 eV, 5.6 at 5.6 eV and 2.6 at 7.5 eV.", "The mean index rises by 0.0545 from 656 to 486 nm, for an Abbe number of 17.0, which doesn't count, since the crystal absorbs at or near those wavelengths.", "Sunlight (AM1.5G) offers 3.9 mA/cm² above the band gap of 2.71 eV, of which a film 500 nm thick on a mirror, with no reflection at its front, absorbs 2.5. With only the radiative loss of a perfect absorber with that gap, a film's efficiency would be 5.4%. That is as uncertain as the absorption near the edge.", "The shift exceeds the gap that it corrects, so the strength of the absorption near the edge is uncertain. Where that absorption is strong, the index is uncertain too, even at long wavelengths. In a magnet one shift for all transitions is crude, and those within an ion's own shell, which colour many such crystals, are missing. With Am, spin–orbit coupling could lower the edge by anything from almost nothing to about 1.2 eV, and no value from this spectrum is corrected for that. If p, d or f levels of Am form a band edge, spin–orbit coupling mixes them, which can brighten a weak or forbidden transition, though not one that parity forbids, and can shrink the spread between polarisations. r²SCAN misplaces the f levels of Am, so the transitions from or to them are unreliable.", "The remaining notes are on the crystal's structure and ground state.", "The ground state's moments on americium are the spins alone, without the orbital moments that spin–orbit coupling brings. The real moments on americium, and their order, may be quite different, or they may vanish.", "The magnetic order is undecided, since the lowest states are too close to rank with confidence.", "The gap depends on the order: in r²SCAN and on the same k-points, another state, with opposed spins and no net moment, has a gap that is 0.10 eV wider."]}, "run_times": {"this_property": ["HSE06 single point with band energies, 2 runs (12 atoms, 36 k-points, bands at 6 k-points, spin-polarised): 94 s to 2.4 min each on 16 vCPUs (AMD EPYC).", "PBEsol+U single point, 2 runs (12 atoms, 18 k-points, spin-polarised): 9 to 12 s each on 4 vCPUs (Intel Xeon).", "PBEsol+U search for the lowest filling of the orbitals (12 atoms, 18 k-points, spin-polarised, light settings): 58 s on 4 vCPUs (Intel Xeon).", "r²SCAN single point with independent-particle optics, 2 runs (12 atoms, 192 k-points, spin-polarised): 42 s (1 k-point for the optics, 40 empty bands) and 10 min (68 empty bands, k·p interpolation between the k-points) on 16 vCPUs (Intel Xeon).", "Together these used 4.1 vCPU-hours."]}}